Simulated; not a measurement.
{"formula": "TlSe", "space_group": "I4/mcm", "property": "spin–orbit splittings at the band edges", "method": {"name": "r²SCAN with spin–orbit coupling", "program": "dft", "known_error": "In our tests on 11 semiconductors with no atom heavier than tellurium, r²SCAN's split-off energies were typically 5% under the measured ones (in Carrier and Wei, arXiv:cond-mat/0403409), while its gaps are usually too narrow, and its spin splittings have had only one test against measurement (Sakano et al., arXiv:1205.3005)."}, "notes": ["The bands, and so the gap, were made self-consistent with spin–orbit coupling, with no atom moved.", "The crystal has an inversion, which with time reversal keeps every level twofold, so no band's spins are split.", "Coordinates of k are in the reciprocal axes of the conventional cell."], "caution": "Some of these results are doubtful; see the notes after them.", "values": {"r²SCAN_gap_without_the_coupling_eV": 0.16, "r²SCAN_gap_with_the_coupling_eV": 0.13, "valence_top_at": "zone-boundary point k = (1, 0, 0)", "conduction_bottom_at": "near k = (0.49, 0.49, 0.26)", "valence_spin_splitting_meV": 0, "valence_spin_splitting_coefficient_α_eV_Å": 0, "conduction_spin_splitting_meV": 0, "conduction_spin_splitting_coefficient_α_eV_Å": 0}, "measured": ["The measured band gap is 0.68 eV, an indirect gap for light polarised normal to c, at an unstated temperature, by an optical measurement, taken here to be of the form with space group I4/mcm (quoted by Ellialtıoğlu et al., arXiv:cond-mat/0406287, 2004).", "A measured gap includes the effects of vibrations and of spin–orbit coupling, which usually narrow it, and an optical one is lower again by the exciton's binding. Where the gap is indirect, a value that isn't said to be direct or indirect may be the lowest direct gap.", "Measured: band gap 0.74 eV (298 K).", "Measured: band gap 0.75 eV (tetragonal).", "Measured: band gap 0.74 eV."], "structure": {"cell": {"a": 8.022, "c": 7.028}, "sites": [["Tl", "4a", 0, 0, 0.25], ["Tl", "4b", 0, 0.5, 0.25], ["Se", "8h", 0.1802, 0.6802, 0]], "relaxed_in": "r²SCAN+rVV10", "starting_structure": "a measured one from the Crystallography Open Database"}, "ground_state": {"method": "r²SCAN+rVV10", "program": "dft", "energy_above_hull_meV_per_atom": 0, "magnetic_order": "none"}, "notes_on_the_results": {"notes": ["In so narrow a gap the coupling may have inverted the bands, which this calculation doesn't check.", "Without the coupling, neither edge is a threefold level that lies clear of the other bands, so no split-off energy is given.", "The remaining notes are on the crystal's structure and ground state.", "Learned potentials relaxed some other structures of this formula and put them higher, and DFT didn't calculate them, so one may still be lower.", "In r²SCAN+rVV10, a gap as narrow as this crystal's is often half the real one, or less."]}, "run_times": {"this_property": ["r²SCAN single point, 2 runs (8 atoms): 5 s (45 k-points) and 16 s (192 k-points) on 4 vCPUs (AMD EPYC).", "r²SCAN single point with band energies, 5 runs (8 atoms, 5×5×5 k-mesh): from 8 s (bands at 16 k-points) to 13 s (bands at 60 k-points) on 4 vCPUs (AMD EPYC), summing to 46 s.", "r²SCAN+SOC single point with band energies (8 atoms, 4×4×4 k-mesh, with a search for the band edges over many further k-points): 10 s on 16 vCPUs (AMD EPYC).", "Together these used 7.1 vCPU-minutes."]}}